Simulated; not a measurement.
{"material": "Pd(001) on Si₃N₄(10−10) (β-silicon nitride structure)", "family": "metal films on covalent crystals", "design": {"metal": "Pd(001)", "substrate": "Si3N4(10-10)"}, "interface": "Pd(001) on Si₃N₄(10−10) (β-silicon nitride structure)", "metal_structure": "fcc", "model": "A clean film on a clean face, at 0 K. It is strained to a common cell with at least six of its atoms to a layer, and never to a smaller one or a multiple of that, even where the two lattices match, so it usually meets the face at many different sites. The work of adhesion is the work to part them, or twice the metal's surface energy if that is less. The contact angle follows from it by the Young–Dupré equation.", "method": "r²SCAN+rVV10 with PAW at 450 eV, in the DFT code. The learned potential PET-MAD searched for the face's reconstruction and the film's placing, and DFT relaxed the lowest that it found, with the ceramic's lower half held and the film's outer layers rigid. There is no dipole correction. Each material's crystal and surface energy, and an insulator's band edges, were calculated once beforehand, and aren't among this design's timed runs.", "check_against_measurements": {"summary": "This method failed its check. The work of adhesion was compared with published wetting, mostly read at second hand. Nearly all is of liquid drops, whose works were divided by 0.78, the median ratio of the liquids' measured tensions to the calculated surface energies. On 27 pairs, changes were 0.65 J/m² off, where 0.45 was allowed and predicting none gives 0.61, and the values were 0.7 J/m² too high on average, perhaps because the measured faces were oxidised. Changes of metal on one crystal were 0.44 off, against 0.70, and changes of crystal 0.92, against 0.36. The angle was not scored, and the height and the barrier are unchecked. Only six of the listed crystals were compared, and no film of Sb, Bi or a compound.", "properties": {}}, "work_of_adhesion_J_per_m2": 2.58, "work_to_part_J_per_m2": 2.58, "work_to_part_before_sides_relax_J_per_m2": 3.67, "work_to_part_by_PET_MAD_J_per_m2": 2.13, "given_back_as_sides_relax_J_per_m2": {"film": 0.25, "ceramic": 0.85}, "contact_angle_degrees": 77, "metal_surface_energy_J_per_m2": 2.1, "ceramic_surface_energy_mean_of_both_faces_J_per_m2": 2.86, "first_layer_above_highest_ceramic_atom_angstrom": 1.79, "first_layer_to_nearest_ceramic_atom": {"Pd–Si": {"least_angstrom": 2.24, "mean_angstrom": 2.67, "film_atoms": 9, "film_atoms_near_the_least": 5, "near_means_within_angstrom": 0.35}, "Pd–N": {"least_angstrom": 2.05, "mean_angstrom": 2.41, "film_atoms": 9, "film_atoms_near_the_least": 4, "near_means_within_angstrom": 0.35}}, "in_the_top_angstrom_of_a_cell_of_the_bare_face": "3 N and 3 Si", "area_angstrom2": 66.2, "film_principal_strains": [0.0099, -0.0386], "angle_as_laid_between_film_shortest_in_plane_bond_and_face_shortest_repeat_degrees": 18.1, "k_mesh": [4, 3, 1], "electron_barrier_with_HSE06_edges_eV": 3.84, "ceramic_HSE06_gap_on_its_mesh_eV": 5.77, "barrier_range_over_the_middle_atoms_eV": 0.96, "barrier_definition": "The bulk's HSE06 conduction edge, lined up on the electrostatic potential at the slab's middle atoms, less the slab's r²SCAN+rVV10 Fermi level. The range is the span of those atoms' line-ups. That span is between single sites of a thin, relaxed slab, and isn't the mean's error. In 173 test designs the innermost atoms alone moved the mean by at most about 0.25 eV.", "bulk_HSE06_and_r2SCAN_edges_seconds_on_16_CPUs": 40, "structure_relaxed_by_PET_MAD": {"cell_angstrom": [[-7.595, 2.904, 0.0], [0.0, -8.712, 0.0], [0.0, 0.0, 30.424]], "elements": ["Si", "Si", "Si", "N", "N", "N", "N", "N", "N", "N", "N", "N", "Si", "Si", "Si", "Si", "Si", "Si", "N", "N", "N", "N", "N", "N", "Si", "Si", "Si", "Si", "Si", "Si", "N", "N", "N", "N", "N", "N", "N", "N", "N", "Si", "Si", "Si", "Si", "Si", "Si", "N", "N", "N", "N", "N", "N", "N", "N", "N", "Si", "Si", "Si", "Si", "Si", "Si", "N", "N", "N", "N", "N", "N", "Si", "Si", "Si", "Si", "Si", "Si", "N", "N", "N", "N", "N", "N", "N", "N", "N", "Si", "Si", "Si", "Pd", "Pd", "Pd", "Pd", "Pd", "Pd", "Pd", "Pd", "Pd", "Pd", "Pd", "Pd", "Pd", "Pd", "Pd", "Pd", "Pd", "Pd", "Pd", "Pd", "Pd", "Pd", "Pd", "Pd", "Pd", "Pd", "Pd", "Pd", "Pd", "Pd", "Pd", "Pd", "Pd", "Pd", "Pd", "Pd"], "positions_angstrom": [[-6.897, -5.082, 6.013], [-6.897, -2.178, 6.013], [-6.897, 0.726, 6.013], [-3.353, -3.631, 5.623], [-3.353, -0.727, 5.623], [-3.353, -6.535, 5.623], [-6.223, -3.63, 5.5], [-6.223, -0.726, 5.5], [-6.223, 2.178, 5.5], [-0.947, -5.082, 6.26], [-0.947, -2.178, 6.26], [-0.947, -7.986, 6.26], [-1.952, -3.63, 6.452], [-1.952, -0.726, 6.452], [-1.952, -6.534, 6.452], [-4.714, -3.63, 6.474], [-4.714, -0.726, 6.474], [-4.714, -6.534, 6.474], [-5.263, -5.082, 7.446], [-5.263, -2.178, 7.446], [-5.263, 0.726, 7.446], [-2.349, -3.63, 8.165], [-2.349, -0.726, 8.165], [-2.349, -6.534, 8.165], [-2.426, -5.082, 9.063], [-2.426, -2.178, 9.063], [-2.426, 0.726, 9.063], [-5.419, -5.082, 9.233], [-5.419, -2.178, 9.233], [-5.419, 0.726, 9.233], [-6.279, -3.63, 9.655], [-6.279, -0.726, 9.655], [-6.279, 2.178, 9.655], [-1.037, -5.082, 10.09], [-1.037, -2.178, 10.09], [-1.037, -7.986, 10.09], [-3.875, -5.082, 10.01], [-3.875, -2.178, 10.01], [-3.875, 0.726, 10.01], [-0.212, -3.63, 10.495], [-0.212, -0.726, 10.495], [-0.212, -6.534, 10.495], [-3.633, -5.083, 11.733], [-3.635, -2.179, 11.736], [-3.633, 0.728, 11.735], [-7.612, -0.725, 12.211], [-7.61, 2.179, 12.214], [-7.611, -3.627, 12.21], [-2.816, -3.633, 12.232], [-2.817, -0.725, 12.228], [-2.814, -6.532, 12.235], [-5.213, -5.082, 12.409], [-5.212, -2.174, 12.421], [-5.211, 0.732, 12.416], [-6.032, -3.632, 12.88], [-6.033, -0.718, 12.884], [-6.031, 2.183, 12.89], [-1.402, -3.639, 13.265], [-1.406, -0.729, 13.26], [-1.398, -6.534, 13.267], [-1.416, -5.086, 14.242], [-1.444, -2.184, 14.219], [-1.434, -7.99, 14.225], [-6.202, -3.638, 14.582], [-6.207, -0.706, 14.59], [-6.183, 2.189, 14.598], [-6.207, -5.074, 15.557], [-6.197, -2.177, 15.515], [-6.224, 0.742, 15.55], [-1.421, -5.089, 16.012], [-1.473, -2.179, 15.97], [-1.462, -7.978, 15.98], [-2.285, -3.646, 16.49], [-2.33, -0.719, 16.434], [-2.314, -6.531, 16.462], [-4.683, -5.072, 16.406], [-4.651, -2.184, 16.285], [-4.716, 0.737, 16.434], [0.144, -5.078, 16.637], [0.069, -2.14, 16.612], [0.086, -7.962, 16.63], [-3.95, -3.614, 16.94], [-3.987, -0.75, 16.934], [-3.964, -6.527, 17.014], [-10.044, -3.904, 18.872], [-9.393, -1.07, 18.87], [-7.529, -7.663, 18.644], [-7.513, -4.96, 18.701], [-6.995, -2.277, 18.674], [-5.178, -8.808, 18.853], [-5.01, -5.865, 19.021], [-11.921, -0.194, 19.093], [-10.084, -6.769, 18.756], [-11.658, -4.657, 20.976], [-10.925, -2.025, 20.972], [-10.007, 0.563, 21.008], [-9.116, -5.576, 20.952], [-8.417, -2.993, 20.905], [-7.505, -0.491, 20.877], [-6.684, -6.659, 20.963], [-5.984, -4.035, 20.935], [-5.006, -1.444, 21.053], [-10.058, -3.823, 22.978], [-9.214, -1.242, 22.978], [-8.37, -7.373, 22.978], [-7.526, -4.791, 22.978], [-6.682, -2.21, 22.978], [-5.838, -8.341, 22.978], [-4.994, -5.759, 22.978], [-11.745, -0.274, 22.978], [-10.902, -6.405, 22.978], [-11.745, -4.63, 24.924], [-10.902, -2.049, 24.924], [-10.058, 0.533, 24.924], [-9.214, -5.598, 24.924], [-8.37, -3.017, 24.924], [-7.526, -0.435, 24.924], [-6.682, -6.566, 24.924], [-5.838, -3.985, 24.924], [-4.994, -1.403, 24.924]]}, "structure_relaxed_by_DFT": {"cell_angstrom": [[-7.595, 2.904, 0.0], [0.0, -8.712, 0.0], [0.0, 0.0, 30.424]], "elements": ["Si", "Si", "Si", "N", "N", "N", "N", "N", "N", "N", "N", "N", "Si", "Si", "Si", "Si", "Si", "Si", "N", "N", "N", "N", "N", "N", "Si", "Si", "Si", "Si", "Si", "Si", "N", "N", "N", "N", "N", "N", "N", "N", "N", "Si", "Si", "Si", "Si", "Si", "Si", "N", "N", "N", "N", "N", "N", "N", "N", "N", "Si", "Si", "Si", "Si", "Si", "Si", "N", "N", "N", "N", "N", "N", "Si", "Si", "Si", "Si", "Si", "Si", "N", "N", "N", "N", "N", "N", "N", "N", "N", "Si", "Si", "Si", "Pd", "Pd", "Pd", "Pd", "Pd", "Pd", "Pd", "Pd", "Pd", "Pd", "Pd", "Pd", "Pd", "Pd", "Pd", "Pd", "Pd", "Pd", "Pd", "Pd", "Pd", "Pd", "Pd", "Pd", "Pd", "Pd", "Pd", "Pd", "Pd", "Pd", "Pd", "Pd", "Pd", "Pd", "Pd", "Pd"], "positions_angstrom": [[-6.897, -5.082, 6.013], [-6.897, -2.178, 6.013], [-6.897, 0.726, 6.013], [-3.353, -3.631, 5.623], [-3.353, -0.727, 5.623], [-3.353, -6.535, 5.623], [-6.223, -3.63, 5.5], [-6.223, -0.726, 5.5], [-6.223, 2.178, 5.5], [-0.947, -5.082, 6.26], [-0.947, -2.178, 6.26], [-0.947, -7.986, 6.26], [-1.952, -3.63, 6.452], [-1.952, -0.726, 6.452], [-1.952, -6.534, 6.452], [-4.714, -3.63, 6.474], [-4.714, -0.726, 6.474], [-4.714, -6.534, 6.474], [-5.263, -5.082, 7.446], [-5.263, -2.178, 7.446], [-5.263, 0.726, 7.446], [-2.349, -3.63, 8.165], [-2.349, -0.726, 8.165], [-2.349, -6.534, 8.165], [-2.426, -5.082, 9.063], [-2.426, -2.178, 9.063], [-2.426, 0.726, 9.063], [-5.419, -5.082, 9.233], [-5.419, -2.178, 9.233], [-5.419, 0.726, 9.233], [-6.279, -3.63, 9.655], [-6.279, -0.726, 9.655], [-6.279, 2.178, 9.655], [-1.037, -5.082, 10.09], [-1.037, -2.178, 10.09], [-1.037, -7.986, 10.09], [-3.875, -5.082, 10.01], [-3.875, -2.178, 10.01], [-3.875, 0.726, 10.01], [-0.212, -3.63, 10.495], [-0.212, -0.726, 10.495], [-0.212, -6.534, 10.495], [-3.63, -5.09, 11.731], [-3.63, -2.186, 11.733], [-3.629, 0.722, 11.732], [-7.608, -0.732, 12.208], [-7.608, 2.172, 12.211], [-7.609, -3.635, 12.206], [-2.81, -3.64, 12.226], [-2.812, -0.732, 12.222], [-2.808, -6.539, 12.228], [-5.213, -5.089, 12.395], [-5.212, -2.183, 12.405], [-5.211, 0.724, 12.4], [-6.029, -3.639, 12.873], [-6.027, -0.727, 12.875], [-6.026, 2.175, 12.882], [-1.398, -3.648, 13.258], [-1.402, -0.737, 13.253], [-1.395, -6.542, 13.261], [-1.413, -5.095, 14.233], [-1.445, -2.193, 14.208], [-1.434, -7.999, 14.215], [-6.207, -3.647, 14.569], [-6.2, -0.718, 14.575], [-6.183, 2.178, 14.584], [-6.202, -5.083, 15.545], [-6.191, -2.187, 15.504], [-6.211, 0.728, 15.533], [-1.412, -5.106, 16.001], [-1.459, -2.196, 15.955], [-1.454, -7.988, 15.968], [-2.268, -3.66, 16.479], [-2.309, -0.736, 16.42], [-2.306, -6.544, 16.445], [-4.668, -5.088, 16.364], [-4.629, -2.204, 16.24], [-4.698, 0.719, 16.404], [0.154, -5.083, 16.636], [0.085, -2.158, 16.6], [0.094, -7.969, 16.621], [-3.942, -3.634, 16.922], [-3.972, -0.775, 16.914], [-3.958, -6.542, 17.012], [-10.088, -3.882, 18.87], [-9.314, -1.029, 18.834], [-7.461, -7.613, 18.617], [-7.527, -4.906, 18.685], [-6.914, -2.233, 18.658], [-5.129, -8.781, 18.784], [-5.031, -5.83, 18.985], [-11.854, -0.196, 19.069], [-10.035, -6.757, 18.707], [-11.717, -4.641, 20.956], [-10.907, -2.035, 20.919], [-10.045, 0.572, 20.974], [-9.177, -5.568, 20.934], [-8.401, -2.994, 20.863], [-7.544, -0.458, 20.851], [-6.72, -6.603, 20.926], [-5.956, -3.998, 20.896], [-5.046, -1.418, 20.981], [-10.078, -3.815, 22.916], [-9.234, -1.233, 22.916], [-8.39, -7.364, 22.916], [-7.546, -4.783, 22.916], [-6.702, -2.201, 22.916], [-5.858, -8.332, 22.916], [-5.014, -5.751, 22.916], [-11.765, -0.265, 22.916], [-10.921, -6.396, 22.916], [-11.765, -4.621, 24.862], [-10.921, -2.04, 24.862], [-10.078, 0.541, 24.862], [-9.234, -5.589, 24.862], [-8.39, -3.008, 24.862], [-7.546, -0.427, 24.862], [-6.702, -6.557, 24.862], [-5.858, -3.976, 24.862], [-5.014, -1.395, 24.862]]}, "notes_on_the_results": {"warnings": ["The ceramic's top, from which the height is taken, is at its highest Si, and 0.30 Å above the bare face's. Of the atoms in its outer 1 Å, 6 of 9 Si have risen by 0.16 to 0.77 Å, 3 of 9 N have risen by 0.34 to 0.49 Å, 3 of 9 Si have sunk by 0.17 to 0.26 Å and 3 of 9 N have sunk by 0.31 to 0.47 Å. The rest have kept their heights within 0.1 Å."]}, "run_times": ["search of a film's placings with PET-MAD (120 atoms): 168 s on 16 vCPUs (AMD EPYC).", "r²SCAN+rVV10 relaxation of a slab, 5 runs (36 to 120 atoms): 70 to 1,048 s each on 16 vCPUs (AMD EPYC, Intel Xeon).", "r²SCAN+rVV10 levels of a slab (120 atoms): 91 s on 16 vCPUs (AMD EPYC)."]}